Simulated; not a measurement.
{"formula": "BaSrMo2O8", "space_group": "I-4m2", "property": "electric field gradients and quadrupole couplings", "method": {"name": "r²SCAN", "program": "dft", "known_error": "In our tests on 74 crystals, 83 quadrupole couplings of various elements lay typically 10% from the measured ones, and within 25% four times in five, though small ones can be far off."}, "notes": ["The gradients are for atoms at rest. Vzz is the tensor's principal value of largest size. A coupling is the size of eQVzz/h, for the isotope's tabulated quadrupole moment Q (Stone, IAEA, INDC(NDS)-0833, 2021). A site's number counts its element's sites in the structure's order.", "The remaining notes are on the crystal's structure and ground state.", "In a wide-gap oxide of Ti, V, Nb, Ta, Mo or W, the gap in r²SCAN is typically 0 to 15% below the measured edge of absorption, by our tests."], "values": {"sites": {"Ba": {"Vzz_1e21_V_per_m2": 5.01, "asymmetry": 0.0, "isotope": "137Ba", "quadrupole_coupling_size_MHz": 28.6, "highest_NQR_line_MHz": 14.3}, "Sr": {"Vzz_1e21_V_per_m2": 1.58, "asymmetry": 0.0, "isotope": "87Sr", "quadrupole_coupling_size_MHz": 11.6, "highest_NQR_line_MHz": 1.94}, "Mo1": {"Vzz_1e21_V_per_m2": -3.7, "asymmetry": 0.0, "isotope": "95Mo", "quadrupole_coupling_size_MHz": 1.97, "highest_NQR_line_MHz": 0.591}, "Mo2": {"Vzz_1e21_V_per_m2": -8.32, "asymmetry": 0.0, "isotope": "95Mo", "quadrupole_coupling_size_MHz": 4.43, "highest_NQR_line_MHz": 1.33}, "O1": {"Vzz_1e21_V_per_m2": 1.87, "asymmetry": 0.34, "Vzz_axis": "towards a neighbouring Mo", "isotope": "17O", "quadrupole_coupling_size_MHz": 1.16, "highest_NQR_line_MHz": 0.34}, "O2": {"Vzz_1e21_V_per_m2": 1.81, "asymmetry": 0.0, "Vzz_axis": "at 19° to its shortest bond (to Mo)", "isotope": "17O", "quadrupole_coupling_size_MHz": 1.12, "highest_NQR_line_MHz": 0.335}}}, "structure": {"cell": {"a": 7.859, "c": 6.988}, "sites": [["Ba", "2a", 0, 0, 0], ["Sr", "2c", 0, 0.5, 0.25], ["Mo", "2b", 0, 0, 0.5], ["Mo", "2d", 0, 0.5, 0.75], ["O", "8i", 0.18, 0, 0.6526], ["O", "8i", 0.3255, 0, 0.0907]], "relaxed_in": "r²SCAN", "starting_structure": "a calculated one from the Alexandria database"}, "ground_state": {"method": "r²SCAN", "program": "dft", "energy_above_hull_meV_per_atom": 50, "magnetic_order": "none"}, "notes_on_the_results": {"notes": ["By Löwdin's projections, O1's p orbital along the axis of Vzz holds 1.55 electrons, and the two across it 1.64 each on average; O2's p orbital along the axis of Vzz holds 1.55 electrons, and the two across it 1.64 each on average. These counts move charge from anions to cations, so they compare only between sites with like neighbours, and to about 0.03 electron. In our tests an imbalance of under 0.2 electron followed the gradient poorly."]}, "run_times": {"this_property": ["r²SCAN single point with electric field gradients (12 atoms, 192 k-points): 16 s on 4 vCPUs (AMD EPYC).", "r²SCAN single point (12 atoms, 192 k-points): 17 s on 4 vCPUs (AMD EPYC).", "Together these used 2.2 vCPU-minutes."]}}